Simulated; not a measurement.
{"film": "amorphous In–Zn oxide (In:Zn = 1:5)", "defect": "an oxygen vacancy", "method": "Plane-wave PAW DFT in VASP 6.6.1, with the potentials In_d, Ga_d_GW, Zn, O and H, at 450 eV, in a periodic amorphous cell of about 72 metal atoms, made self-consistent at the one k-point (¼, ¼, ¼). Each run begins with a rough one in PBEsol, which in a charged cell gives a BRMIX warning, as it starts from neutral atoms. Every run is a single point at a structure that r²SCAN relaxed in our DFT code, in a cell that a learned potential had quenched. A defect's structure is a minimum from a search about one site. It needn't be the lowest there, nor its charge the stable one. The cell has one defect for about 100 O, and a uniform background cancels any charge. Its O are matched to the perfect film's by the least movement, which also names any vacant site, and a distance from the defect is from the nearest of that site and its H. The O K edge is the absorption of X-rays by one O's 1s electron, in the dipole approximation, as the mean of three polarisations. The cell is made self-consistent, without spin, with a whole 1s electron or half of one taken from that O and from the cell, in the meta-GGA r²SCAN or LAK. With that density held, the empty levels are found at four special k-points. A line's energy is its level, plus the cost in total energy of the whole hole in the same functional, plus one constant for each method, which puts crystalline ZnO's highest peak at 537.6 eV, the median of seven published spectra, which span 1.1 eV. Lines are Gaussians, 1 eV wide at half height, and there are no vibrations or excitations of a second electron. Everything is for 528 to 548 eV. The edge is where the cross-section first reaches 0.25 Mb, the mean energy is weighted by it, and a peak is a maximum that stands out by 3% of the highest. An initial-state shift is the depth of r²SCAN's 1s level with no hole, less the mean in the perfect cell. For that, the levels of the half of the atoms that lie furthest from the defect are aligned with the perfect cell's. The O is the hydroxyl's, or at a vacancy the one within 4 Å whose level the vacancy changes most, up or down. It's compared with the O at the same site of the perfect film. A film's spectrum would be the mean over all its O. The initial-state shifts aren't corrected for the charged defect's periodic images or background. In, Ga and Zn count as bonded to O within 2.65, 2.35 and 2.5 Å, and to H within 2.45, 2.2 and 2.25, and H to O within 1.3.", "film's_making": "The film is modelled by 6 cubic, periodic and stoichiometric cells of 150 atoms, with no surface and no hydrogen of their own. A learned potential cooled each from a melt, at 30 K/ps from 1,900 to 700 K, at no pressure. Most compositions were cooled more slowly, but those like this one then tend to crystallise. 2 more of this film's cells were dropped for beginning to crystallise. r²SCAN relaxed the cells to zero pressure, though a cube keeps a shear stress of about 1 GPa, and aged them: it put a vacancy (neutral, and +2) or a proton at each O, or a hydride beside each metal atom, relaxed, undid that and relaxed again, and kept any form that was over 0.04 eV lower with no O–O or metal–metal bond. A wider search can still find lower ones. A sputtered or ALD film isn't made so, and its structure may differ.", "known_errors": "At three sites in r²SCAN with a whole hole, a 3×3×3 mesh in place of the four k-points changed the cross-section by 1% on average, and moved the edge and peaks by at most 0.1 eV, though a faint peak can come or go. No larger cell was tried, and no second code has repeated a spectrum.", "lab_check": "Six measured peaks of crystalline β-Ga₂O₃, In₂O₃ and Mg(OH)₂ were compared with our nearest ones. On the scale that we had fixed beforehand, from the highest peaks of ZnO and MgO, r²SCAN's with a whole hole were 1.0 eV off on average, or 30% of the peaks' spacing, which misses our bar of 15%. That matched different peaks of MgO, so after seeing the spectra we set the scale here on ZnO alone. On it the miss is 0.5 eV (15%) with a whole hole in either functional, which is no fresh test. Half a hole does as well on the oxides, but gives no separate first peak in the hydroxide. The heights weren't checked, and we found no measured spectrum of a film like these or of a defect.", "series": "O K edges: oxygen vacancies in amorphous In–Zn oxide (In:Zn = 1:5)", "cell": {"name": "cell 6, site 99", "atoms_with_no_defect": "In12 Zn60 O78", "side_Å": 12.22, "film's_density_g/cm³": 5.92}, "charge": "+2", "metals_about_the_vacant_site_in_the_perfect_film": "InZn3", "atoms_within_4_Å_of_the_defect_or_described_below,_by_their_numbers_in_this_cell,_xyz_in_Å": "the vacant site: 0.00 0.00 0.00; O 129: -1.64 -0.37 -0.18; Zn 22: -0.81 1.43 0.55; Zn 36: -0.53 -0.13 -1.85; O 124: 1.56 -0.54 -1.68; Zn 55: -1.29 -2.00 0.84; O 134: 0.69 2.41 -0.37; O 96: 2.24 0.23 1.41; In 3: 2.34 1.19 -0.70; O 145: -0.46 1.46 2.46; O 148: 0.52 -2.61 1.23; O 130: -1.02 1.73 -2.45; Zn 54: 1.13 0.50 3.01; In 9: 2.53 -1.86 1.15; O 146: -0.60 -1.78 -2.92; O 106: -2.38 2.57 0.48; Zn 37: 2.20 -2.33 -1.90; Zn 69: 0.62 2.78 -2.47; Zn 16: -3.50 -1.25 -0.72", "about_this_form": ["The perfect film here is a lower form of the cell, to which the search for this defect led.", "The film doesn't go back once this defect is undone, so its changes include a lasting rearrangement."], "O": "atom 124", "is": "the most changed O within 4 Å", "neighbours_(and_how_many_O_each_metal_has)": "Zn at 1.91 Å (3 O), Zn at 2.07 Å (4 O), Zn at 2.14 Å (4 O), In at 2.14 Å (5 O)", "from_the_defect_Å": 2.35, "in_the_perfect_film": "Zn at 1.96 Å (4 O), Zn at 2.08 Å (4 O), Zn at 2.08 Å (4 O), In at 2.09 Å (5 O)", "moved_from_there_Å": 1.28, "initial-state_shift_in_r²SCAN_eV": 0.86, "of_which_the_change_from_the_perfect_film_eV": 1.02, "absorption_in_the_perfect_film": {"cross-section_in_Mb_at_every_0.5_eV_from_528_eV": {"r²SCAN, whole hole": "0.00 0.00 0.00 0.00 0.01 0.04 0.10 0.21 0.40 0.64 0.78 0.73 0.65 0.60 0.65 0.69 0.66 0.67 0.76 0.83 0.93 1.01 0.98 0.81 0.65 0.60 0.56 0.47 0.41 0.37 0.35 0.32 0.30 0.30 0.32 0.33 0.33 0.33 0.33 0.35 0.37", "r²SCAN, half a hole": "0.00 0.00 0.00 0.01 0.03 0.08 0.16 0.28 0.48 0.69 0.76 0.73 0.65 0.63 0.68 0.73 0.76 0.77 0.76 0.85 1.00 1.16 1.22 1.08 0.92 0.81 0.71 0.62 0.55 0.49 0.45 0.40 0.38 0.38 0.39 0.39 0.39 0.37 0.38 0.41 0.42", "LAK, whole hole": "0.00 0.00 0.00 0.00 0.01 0.05 0.11 0.23 0.42 0.66 0.76 0.70 0.61 0.58 0.63 0.66 0.62 0.65 0.73 0.80 0.90 0.96 0.93 0.78 0.63 0.58 0.54 0.46 0.40 0.36 0.34 0.32 0.29 0.29 0.31 0.32 0.32 0.33 0.33 0.35 0.37"}, "peaks_in_eV_(and_Mb)": {"r²SCAN, whole hole": "533.1 (0.78), 535.4 (0.69), 538.6 (1.02)", "r²SCAN, half a hole": "533.0 (0.76), 538.9 (1.22)", "LAK, whole hole": "533.0 (0.76), 535.4 (0.66), 538.6 (0.96)"}, "edge_eV": {"r²SCAN, whole hole": 531.62, "r²SCAN, half a hole": 531.39, "LAK, whole hole": 531.57}, "mean_energy_eV": {"r²SCAN, whole hole": 538.57, "r²SCAN, half a hole": 538.76, "LAK, whole hole": 538.54}}, "absorption_with_the_defect": {"cross-section_in_Mb_at_every_0.5_eV_from_528_eV": {"r²SCAN, whole hole": "0.00 0.00 0.00 0.00 0.00 0.01 0.03 0.12 0.39 0.83 1.09 1.15 1.05 0.92 0.88 0.83 0.73 0.63 0.60 0.60 0.54 0.48 0.47 0.46 0.41 0.39 0.37 0.32 0.30 0.35 0.40 0.44 0.49 0.50 0.48 0.45 0.40 0.36 0.33 0.35 0.42", "r²SCAN, half a hole": "0.00 0.00 0.00 0.00 0.00 0.02 0.07 0.21 0.47 0.77 1.04 1.17 1.09 1.05 1.08 1.06 0.94 0.87 0.85 0.77 0.65 0.61 0.61 0.55 0.50 0.47 0.39 0.36 0.39 0.44 0.48 0.54 0.55 0.54 0.54 0.49 0.42 0.37 0.37 0.43 0.52", "LAK, whole hole": "0.00 0.00 0.00 0.00 0.00 0.01 0.04 0.14 0.44 0.87 1.10 1.13 1.03 0.92 0.85 0.79 0.68 0.59 0.57 0.57 0.51 0.45 0.44 0.44 0.40 0.37 0.36 0.31 0.29 0.33 0.38 0.42 0.47 0.48 0.47 0.45 0.41 0.36 0.33 0.34 0.41"}, "peaks_in_eV_(and_Mb)": {"r²SCAN, whole hole": "533.4 (1.15), 544.2 (0.50)", "r²SCAN, half a hole": "533.5 (1.17), 535.1 (1.09), 543.8 (0.55)", "LAK, whole hole": "533.3 (1.14), 544.3 (0.49)"}, "edge_eV": {"r²SCAN, whole hole": 531.8, "r²SCAN, half a hole": 531.59, "LAK, whole hole": 531.74}, "mean_energy_eV": {"r²SCAN, whole hole": 538.34, "r²SCAN, half a hole": 538.39, "LAK, whole hole": 538.28}}, "change_from_the_perfect_film_eV": {"edge": {"r²SCAN, whole hole": 0.18, "r²SCAN, half a hole": 0.21, "LAK, whole hole": 0.17}, "mean energy": {"r²SCAN, whole hole": -0.23, "r²SCAN, half a hole": -0.37, "LAK, whole hole": -0.26}}, "run_times": ["r²SCAN ground state, with core levels and field gradients, in VASP, 2 runs (149 to 150 atoms): 358 to 494 s each on 16 vCPUs (AMD EPYC).", "r²SCAN single point with a core hole, and its absorption at that density, in VASP, 2 runs (149 to 150 atoms): 1,230 to 2,863 s each on 16 vCPUs (AMD EPYC).", "r²SCAN single point with half a core hole, and its absorption at that density, in VASP, 2 runs (149 to 150 atoms): 839 to 908 s each on 16 vCPUs (AMD EPYC, Intel Xeon).", "LAK single point with a core hole, and its absorption at that density, in VASP, 2 runs (149 to 150 atoms): 1,502 to 2,104 s each on 16 vCPUs (AMD EPYC).", "LAK ground state, with core levels and field gradients, in VASP, 2 runs (149 to 150 atoms): 326 to 520 s each on 16 vCPUs (AMD EPYC, Intel Xeon)."]}